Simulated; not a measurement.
{"formula": "LiAl(SO4)2", "space_group": "C2/m", "property": "orbital make-up of the electronic states", "method": {"name": "r²SCAN, with Löwdin's projections of the states", "program": "our DFT code", "known_error": "In our tests on 61 crystals, our DFT code and VASP agreed within 0.05 eV on a centre and 1 point on a share nine times in ten, but another choice of orbitals often changes a share by 10 to 60% of itself, and typically moves a centre by 0.1 eV, or by 0.3 for an early metal's d and 0.7 for a metal's p."}, "notes": ["Our DFT code projects the states on free atoms' orbitals, made orthogonal by Löwdin's method, and our own script averages over energy, so counts and shares are approximate.", "A shell's centre is the mean energy of the middle 80% of its filled states, over all its element's atoms, and its marks are the means around their 10% and 90% points. Its count includes its share of the bonds, so a formally empty shell has one too.", "Energies are from the valence-band top, and states are counted down to −12 eV. A shell may have gaps between its marks, so its centre is a mean and needn't be a level. Weight in a distant band can pull a mark far out, and the centre too.", "The shares of the highest filled and the lowest empty state are means over any states that are degenerate with them. Those within 0.3 eV can differ, since a flatter band nearby can outweigh that state.", "The remaining notes are on the crystal's structure and ground state.", "The gap in r²SCAN is typically 20 to 30% too narrow, by our tests."], "caution": "Some of these results are doubtful; see the notes after them.", "structure": {"cell": {"a": 7.752, "b": 5.064, "c": 6.596, "beta": 93.52}, "sites": [["Li", "2a", 0, 0, 0], ["Al", "2c", 0, 0, 0.5], ["S", "4i", 0.3418, 0, 0.273], ["O", "4i", 0.2307, 0, 0.447], ["O", "4i", 0.2459, 0, 0.0799], ["O", "8j", 0.0442, 0.2615, 0.7079]], "relaxed_in": "r²SCAN", "starting_structure": "a calculated one, made by putting other elements into a structure from the Materials Project or the Crystallography Open Database and relaxing it with the learned potential PET-OMat"}, "values": {"filled_shells": {"Al 3p": {"electrons_per_atom": 0.8, "centre_eV": -7.12, "lower_mark_eV": -10.0, "upper_mark_eV": -3.2}, "S 3p": {"electrons_per_atom": 1.2, "centre_eV": -6.66, "lower_mark_eV": -8.2, "upper_mark_eV": -3.6}, "O 2p": {"electrons_per_atom": 4.9, "centre_eV": -3.31, "lower_mark_eV": -7.8, "upper_mark_eV": -0.8}}, "shares_within_0.3_eV_of_the_valence_band_top_percent": {"O 2p": 99, "the rest": 1}, "shares_within_0.3_eV_of_the_conduction_band_bottom_percent": {"O 2p": 8, "S 3p": 4, "Al 3p": 1, "the rest": 87}, "shares_of_the_highest_filled_state_percent": {"O 2p": 99, "the rest": 1}, "shares_of_the_lowest_empty_state_percent": {"O 2p": 7, "S 3p": 3, "the rest": 90}}, "ground_state": {"method": "r²SCAN", "program": "our DFT code", "energy_above_hull_meV_per_atom": 18, "magnetic_order": "none"}, "notes_on_the_results": {"notes": ["What a shell has below the lowest energy that is counted, as in the 2s bands of N, O and F, is left out, so its count can be short. That limit may run through a band here, so the marks and centres of Al 3p may depend on it.", "The rest of the states lies in shells that aren't named, such as most elements' outer s, or in no orbital, as between the atoms. At the conduction-band bottom it is so large that the named shells are a poor description. Most metals' empty p shells aren't projected on, so their neighbours' counts and shares take in part of that weight."]}, "run_times": {"this_property": ["Our DFT code, r²SCAN single point with density of states (12 atoms, 144 k-points, 1,521-point k-mesh for the density of states): 10 s on 16 vCPUs (AMD EPYC)."]}}